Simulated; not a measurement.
{"formula": "CaLaON", "space_group": "P4/mmm", "property": "band gap under pressure", "method": {"name": "r²SCAN, from cells of slightly less and more volume with the shape and atoms relaxed, at 0 K", "program": "dft", "known_error": "In our tests of r²SCAN on nine mostly stiff crystals without moments, the gap's dE/d ln V was on average 1.0 eV from the measured one and its dE/dP 7 meV per GPa, though a soft crystal's error per GPa can be many times that."}, "caution": "The crystal's structure or ground state is in some doubt; see the notes after the results.", "values": {"gap_slope_with_pressure_meV_per_GPa": -40.4, "gap_slope_with_log_volume_eV": 4.9, "least_direct_gap_slope_with_log_volume_eV": 4.98, "hydrostatic_bulk_modulus_GPa": 121}, "structure": {"cell": {"a": 3.636, "c": 5.03}, "sites": [["Ca", "1a", 0, 0, 0], ["La", "1d", 0.5, 0.5, 0.5], ["O", "1c", 0.5, 0.5, 0], ["N", "1b", 0, 0, 0.5]], "relaxed_in": "r²SCAN", "starting_structure": "a calculated one from the Open Quantum Materials Database"}, "ground_state": {"method": "r²SCAN", "program": "dft", "energy_above_hull_meV_per_atom": 71, "band_gap_eV": 0.44, "magnetic_order": "none"}, "notes_on_the_results": {"notes": ["With 2% less and more volume (steps of 0.02 in ln V), and the shape and atoms relaxed, the pressure changes by +2.53 and −2.32 GPa, which is a bulk modulus of 121 GPa. Each 1% of volume changes a by 0.35% and c by 0.31%.", "The r²SCAN gap changes by −101 meV when squeezed and by +95 meV when stretched, so dE/d ln V is 4.90 eV and dE/dP is −40.4 meV per GPa.", "The least direct gap changes by −103 meV when squeezed and by +97 meV when stretched, so its dE/d ln V is 4.98 eV and its dE/dP is −41.1 meV per GPa.", "The remaining notes are on the crystal's structure and ground state.", "The crystal's relaxation moved far from the starting structure.", "The crystal's relaxation began in space group Pmma with 8 atoms in the primitive cell, and ended within 0.03 Å of the higher symmetry of space group P4/mmm.", "In r²SCAN, a gap as narrow as this crystal's is often half the real one, or less."]}, "run_times": {"this_property": ["r²SCAN relaxation in a fixed cell, 5 runs (4 atoms, 576 k-points, 1 step): 8 to 11 s each on 4 vCPUs (Intel Xeon), summing to 46 s.", "r²SCAN single point with band energies, 3 runs (4 atoms, bands at 39 k-points): from 7 s (360 k-points) to 10 s (300 k-points) on 4 vCPUs (Intel Xeon), summing to 27 s.", "Together these used 4.9 vCPU-minutes."]}}